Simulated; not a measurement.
{"formula": "NaTl2PaBr8", "space_group": "P2/m", "property": "effective masses", "method": {"name": "r²SCAN+rVV10 without spin–orbit coupling or phonons, as the bare bands' conductivity masses, averaged over each edge's carriers at 300 K", "program": "The DFT code and BoltzTraP2 26.3.1"}, "notes": ["A carrier's mass is the harmonic mean over directions.", "The distance to the next band is the least at one k-point, among the states within 0.1 eV of the edge.", "A density-of-states mass gives the effective density of states at 300 K, and can lie under the conductivity mass where a band isn't parabolic.", "Values are capped at 50 mₑ. A heavier mass is only rough, and the interpolation's noise can make it far too light.", "In reality an actinide's 5f bands are much changed by spin–orbit coupling and by correlation, which are left out, so the figures for any edge that is made of them are only a rough guide.", "Coordinates of k are in the reciprocal axes of the conventional cell.", "The remaining notes are on the crystal's structure and ground state.", "Few compounds of Pa have been made, so a missing competing phase is likelier than usual.", "Where empty 5f levels set the gap, that in r²SCAN+rVV10 can be far narrower than a hybrid functional's, and we haven't tested it against measurement.", "With spin–orbit coupling a gap in r²SCAN+rVV10 is usually too narrow, so it needn't be nearer the real one than the gap without."], "caution": "Some of these results are doubtful; see the notes after them.", "structure": {"cell": {"a": 6.587, "b": 8.733, "c": 7.693, "beta": 89.95}, "sites": [["Na", "1a", 0, 0, 0], ["Tl", "2l", 0.5, 0.2352, 0.5], ["Pa", "1b", 0, 0.5, 0], ["Br", "2m", 0.2467, 0, 0.3064], ["Br", "2n", 0.1904, 0.5, 0.3091], ["Br", "4o", 0.2525, 0.277, 0.88]], "relaxed_in": "r²SCAN+rVV10", "starting_structure": "a calculated one from the Alexandria database"}, "values": {"electron_mass_mₑ": "over 50", "electron_masses_by_direction_mₑ": {"along a": "over 50", "along b": "over 50", "along c": "over 50"}, "electron_density_of_states_mass_mₑ": 27, "effective_density_of_conduction_states_at_300_K_per_cm3": 3.5e+21, "conduction_bottom_at": "zone-boundary point k = (0.5, 0, 0.5)", "distance_to_the_next_conduction_band_eV": 0.2, "hole_mass_mₑ": 2.5, "hole_masses_by_direction_mₑ": {"at 5° from c": 1.1, "at 5° from the normal to the bc plane": 4.1, "along b": 20}, "hole_density_of_states_mass_mₑ": 3.0, "effective_density_of_valence_states_at_300_K_per_cm3": 1.3e+20, "valence_top_at": "zone-boundary point k = (0.5, 0, 0)", "distance_to_the_next_valence_band_eV": 0.25}, "ground_state": {"method": "r²SCAN+rVV10", "program": "dft", "energy_above_hull_meV_per_atom": 67, "magnetic_order": "none"}, "notes_on_the_results": {"notes": ["The conduction band comes within 0.02 eV of its bottom at the zone-boundary point k = (0.5, 0, 0) too.", "Electrons, whose edge lies at the zone-boundary point k = (0.5, 0, 0.5): 490 mₑ along a, 3200 along b and 4800 along c, with a harmonic mean of 1200. Their band comes within 0.02 eV of that edge at the zone-boundary point k = (0.5, 0, 0), where the gap counts as direct. Their density-of-states mass, with all bands and valleys, is 26.9 mₑ. At the edge's own wavevector, the next band lies 0.25 eV higher. Among the states within 0.1 eV of the edge, that vertical distance falls to about 0.20 eV.", "The gap of these bands, 1.02 eV, is well under HSE06's with spin–orbit coupling, 1.84, so their edges may be other states than the real ones, or have other shapes.", "The remaining notes are on the crystal's structure and ground state.", "The crystal's strongest bonds, judged by their lengths, formed layers before its relaxation, and now form a three-dimensional network.", "Started from a learned potential's guess instead, DFT relaxes the crystal into another form, with space group P2/m and 37.12 Å³ per atom, which is 5 meV per atom lower, and which the energy above the hull doesn't count."], "on_the_method": {"known_error": "We have no test on bands as narrow as its electrons', whose masses depend strongly on the functional, and whose real carriers often hop as small polarons."}}, "run_times": {"this_property": ["r²SCAN+rVV10 single point with band energies, 5 runs (12 atoms, 24 k-points): from 11 s (bands at 40 k-points) to 35 s (bands at 320 k-points) on 16 vCPUs (Intel Xeon), summing to 95 s.", "BoltzTraP2, band interpolation and Boltzmann transport (12 atoms, 6 bands, 320 irreducible k-points): 4 s on 4 vCPUs (Intel Xeon).", "Together these used 26 vCPU-minutes."]}}